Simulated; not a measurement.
{"formula": "BaAu2Zn", "space_group": "Pnma", "property": "electric field gradients and quadrupole couplings", "method": {"name": "r²SCAN", "program": "dft", "known_error": "These runs use's own PAW data, which differ from the ground state's."}, "notes": ["The gradients are for atoms at rest. Vzz is the tensor's principal value of largest size. A coupling is the size of eQVzz/h, for the isotope's tabulated quadrupole moment Q (Stone, IAEA, INDC(NDS)-0833, 2021).", "Spin–orbit coupling is left out, which can move the gradients at and beside Au. In our tests it moved some heavy elements' by next to nothing, and Bi's in Bi₂Se₃ by over half."], "caution": "Some of these results are doubtful; see the notes after them.", "structure": {"cell": {"a": 8.159, "b": 7.271, "c": 6.405}, "sites": [["Ba", "4c", 0.027, 0.25, 0.1412], ["Au", "8d", 0.1687, 0.0576, 0.5801], ["Zn", "4c", 0.361, 0.25, 0.8522]], "relaxed_in": "r²SCAN", "starting_structure": "a calculated one from the Alexandria database"}, "values": {"sites": {"Ba": {"Vzz_1e21_V_per_m2": 4.85, "asymmetry": 0.82, "isotope": "137Ba", "quadrupole_coupling_size_MHz": 27.7, "highest_NQR_line_MHz": 15.3}, "Au": {"Vzz_1e21_V_per_m2": -26.1, "asymmetry": 0.88, "Vzz_axis": "towards a neighbouring Zn", "isotope": "197Au", "quadrupole_coupling_size_MHz": 345, "highest_NQR_line_MHz": 194}, "Zn": {"Vzz_1e21_V_per_m2": 6.95, "asymmetry": 0.19, "isotope": "67Zn", "quadrupole_coupling_size_MHz": 20.5, "highest_NQR_line_MHz": 6.11}}}, "ground_state": {"method": "r²SCAN", "program": "dft", "energy_above_hull_meV_per_atom": 67, "magnetic_order": "none"}, "notes_on_the_results": {"notes": ["By Löwdin's projections in the DFT code, Au's d orbitals hold 9.74 electrons, and dxy + dx²−y² − (dxz + dyz)/2 − dz² is +0.02, with z along the axis of Vzz. These counts move charge from anions to cations, so they compare only between sites with like neighbours, and to about 0.03 electron. A positive imbalance makes Vzz more positive, but uneven p orbitals, which aren't counted, often outweigh it.", "The gradient at Au is less sure than the known error says. Those of linear gold(I) were 11 to 38% too small, and those of square-planar gold(III) up to 1.9 mm/s off, most of all where the measured one is near zero.", "At Ba and Zn, a coarser mesh of k-points may change the gradient by up to a quarter, or by 0.04 × 10²¹ V/m² where it is small.", "Where the asymmetry is near 1, Vzz's sign and axis say little."]}, "run_times": {"this_property": ["r²SCAN single point with electric field gradients (16 atoms, 504 k-points): 3.4 min on 4 vCPUs (Intel Xeon).", "r²SCAN single point with electric field gradients on a coarser k-mesh as a check (16 atoms, 240 k-points): 35 s on 4 vCPUs (Intel Xeon).", "r²SCAN single point (16 atoms, 240 k-points): 15 s on 16 vCPUs (AMD EPYC).", "Together these used 20 vCPU-minutes."]}}